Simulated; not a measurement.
{"title": "A matched pair for the selective deposition of Ru: Ru(chd)(CO)₃, with EtOH as the inhibitor, on Ru(0001) and on SiOCH", "precursor": "Ru(chd)(CO)₃ [tricarbonyl(1,3-cyclohexadiene)ruthenium]", "inhibitor": "EtOH [ethanol]", "co-reactant": "H₂ [hydrogen]", "series": ["Selective deposition: each precursor, after EtOH [ethanol], on two surfaces. The first is bare Ru(0001), and the second is methylated amorphous SiO₂ (a model of SiOCH), with 2.8 Si–CH₃ and 1.4 OH per nm²", "Selective deposition: Ru(chd)(CO)₃ [tricarbonyl(1,3-cyclohexadiene)ruthenium], after each inhibitor, on two surfaces. The first is bare Ru(0001), and the second is methylated amorphous SiO₂ (a model of SiOCH), with 2.8 Si–CH₃ and 1.4 OH per nm²"], "method": "Plane-wave PAW DFT, on periodic slabs. Learned potentials quenched any glass and proposed the poses and paths, and r²SCAN+rVV10 refined the lowest, so it gives the structures, bond lengths and charges. The other functionals' energies are single points on those structures, with hybrids only where the slab has a gap. A lower pose or path may exist, and only a few sorts of first reaction were searched. On a layer those were up to three sorts at what is left of the surface, and one attack on the inhibitor.", "known_errors": "Such calculations failed our test of whether they predict a measured selectivity. A kinetic rule, which we fixed beforehand, turned their energies into a call of growth on one surface, on the other, or with no selectivity. It was right for 22 of 50 published cases (44%), where always saying “no selectivity” is right for 25. Of the 25 selective cases it got 6 and had 3 backwards, and it called 9 of the other 25 selective. Where all the functionals agreed it was right for 19 of 38. On 24 further cases it got 11, as does that same guess. This tests the slabs, the energies and that rule together, and says nothing of any one energy's accuracy. The simpler comparisons of rates that are given here weren't tested themselves, and neither they nor the methods' agreement should be read as a forecast of whether or where a film grows. Each surface is one small, ideal patch, which is taken to stay as it is. A rate is that of the most reactive site that was found, however scarce, so a face with few such sites can seem as reactive as one with many. Steps, grain boundaries, dirt, later reactions, the precursor's decomposition in the gas and the growth of nuclei are left out, so a ratio of first steps' rates isn't a film's selectivity. This method's transition states missed our check against measurements: r²SCAN+rVV10 put 18 of 19, mostly of small molecules on silicon and metals, lower against the gas than experiments do, and was off by 0.38 eV on average (76% of their mean size, or 3.7 decades in a rate at 250 °C), and rev-vdW-DF2 by 0.30 eV (59%). A second check judged r²SCAN+rVV10's mean errors by pass marks that we fixed beforehand. Its measurements are mostly of small molecules, and its desorptions mostly of weakly bound ones, near 200 K. The 55 free-energy barriers to desorption from metals were 22% off, mostly too high, which passes, but is no better than guessing one value for all (rev-vdW-DF2 was 30% off, mostly too low, and misses). Without Au and Ag r²SCAN+rVV10's error is 32%, which would miss. The 31 on bare oxides and graphite were 18% off, which passes (rev-vdW-DF2 was 29% off, and misses). The 20 prefactors of desorption were 1.5 decades off, mostly too high, which only just passes, but is no better than guessing one value for all. The 16 free-energy barriers to a first reaction on metals were 26% off, mostly too low, which misses (rev-vdW-DF2 was 26% off, mostly too low, and misses). The 14 free-energy barriers to a layer's decomposition on metals were 51% off, mostly too high, which misses, and is no better than guessing one value for all (rev-vdW-DF2 was 50% off, and misses). The worst was four times too high, in a perfect layer that left its fragments no free site, and 3 more layers gave no value. The 10 chances that a precursor reacts at a collision were 4.2 decades off, too high in 8, which misses, and is no better than guessing one value for all (rev-vdW-DF2 was 4.0 decades off, too high in 8, and misses). About half of those references are our estimates from the dose that saturates a face, whereas the calculation is for its best site. The 12 chances that H₂ or CH₄ reacts at a collision with a metal were 1.6 decades off, too high in 12, which passes (rev-vdW-DF2 was 1.0 decades off, too high in 10, and passes). The 43 full layers' densities were 27% off, which misses. On metals the outcome was right for 42 of 43 molecules that react on heating, and 18 of 27 that leave whole, which misses. Another 5 of its slowest cases hadn't ended. No rate was checked for a precursor of Mo, Ru or Hf, on a native oxide, or for any precursor on a layer. The SiOCH slab may not be in its lowest form. ", "definitions": "Energies are electronic ones, in eV, with no zero-point term. A binding energy, a top and a reaction energy count from the surface and the molecule apart, and are negative where they lie lower. A reaction's top is its highest saddle, or what stands in for one, and its products may lie higher still. Its barrier is that top above the whole molecule's bound state, as it's given. No barrier was searched between that state and the gas or a path's start, so the desorption barrier is taken as the binding's size. A reaction's values are those of the site where its path was followed, and its product may lie lower at another. A table of the fastest reaction's rates takes each method's own fastest at each temperature. But on a layer each reaction's way in from the gas was followed too, and gives the top where it's the harder step. A layer's loss counts from the intact layer, with any co-reactant apart. It's that of one of the better-held molecules, so a weaker one may go sooner, and the last ones later. A method that has no value for it is given r²SCAN+rVV10's in the fates. Those and the uptakes are a freshly dosed layer's, before any co-reactant. A star marks what is bound to the surface, and ·H a molecule or ligand that has taken up a hydrogen.", "rates": {"about": "Rates are by transition-state theory, from each named method's energies on r²SCAN+rVV10's structures, with a value for each temperature. The spread is the range of the methods' logarithms. rev-vdW-DF2 and optB88-vdW are close kin, so their agreement shows little. Gases are ideal, with their translation, rigid rotation, symmetry number and spin. Calculated vibrations are r²SCAN+rVV10's harmonic ones, of the whole molecule and of the surface's light atoms that it engages. A small imaginary one counts as real, and any under 50 cm⁻¹ is raised to that. Estimated vibrations come from a rule of ours, which turns a gas's rigid motions into soft vibrations and is fitted to calculated ones, so their prefactors are only typical ones. On 919 calculated states, most of them outside that fit, it misses the free energy's thermal part by 12% on average (about 13-fold in a rate at 280 °C), and by far more with bulky ligands, so it's shifted to match a like calculated state where there is one. For a bulky precursor that is bonded or reacting on an insulator's layer, that shift instead comes from fits of ours to how tightly its structure is held, made on about 4,000 calculated states. With each face left out in turn, they miss those states' thermal part by 5% on average (about threefold in a rate at 250 °C). They're less sure in the most crowded states, and at a top that is no saddle. On a conductor's layer the same fits are used, and are less sure, since they were made on insulators. They're corrected there by half of their mean miss on the clean face, for that precursor or else for others. Every site is taken to cover 0.2 nm², to match the calculated one, to ignore its neighbours and to trap each molecule that strikes it while it's empty. Desorption follows from that by detailed balance. “At once” marks a constant over kT/h, about 10¹³ s⁻¹, where this theory fails and no spread is given. A reaction's rate is how fast an unreacted site is converted for good, if that were its only reaction. A product can fall back until its by-product leaves, or until a further step uses it up, which is assumed to take a second. Only the time that a site spends unreacted is counted, so a rate can exceed that step's. A layer's group that leaves as a molecule counts as lost only once it's in the gas. An H atom that splits off an arriving molecule on a metal is assumed not to return. The rate includes the wait for a molecule, so it can't exceed the collisions, and methods that all reach that limit may still differ on the barrier. Tunnelling, other conformers and a weakly bound molecule's free gliding are left out, so the spread isn't the whole error. These are single steps on an ideal face, and not rates of growth.", "celsius": [150, 250, 350], "pressures_Pa": {"precursor": 10, "inhibitor": 100, "co-reactant": 100}}, "surfaces": {"Ru(0001)": {"is": "bare Ru(0001)", "work_function_eV": {"r²SCAN+rVV10": 5.15}}, "SiOCH": {"is": "methylated amorphous SiO₂ (a model of SiOCH), with 2.8 Si–CH₃ and 1.4 OH per nm²", "note": "This is one patch of 1.5 nm² of one glass, whose sites differ from each other and from other patches'. It has strained small rings, and hollows about 5 Å deep. Its methyls are all on top, where a real low-k film also has them inside, and often pores.", "slab's_band_edges_from_the_vacuum_eV": {"r²SCAN+rVV10": {"highest_filled": -7.73, "lowest_empty": -1.43}, "HSE06-D3(BJ)": {"highest_filled": -8.57, "lowest_empty": -1.24}}}}, "precursor_on_the_clean_surfaces": {"Ru(0001)": {"cell": "1.01 nm², 64 atoms before the gas, 3×3 k-points and 540 eV", "whole_molecule": {"held_by": "9 bonds between its C and the face's Ru, 3 bonds between its O and the face's Ru and 3 bonds between its Ru and the face's Ru", "shortest_distances_Å": {"its C to the face's Ru": 2.13, "its O to the face's Ru": 2.13, "its Ru to the face's Ru": 2.76}, "its_most_stretched_bond": "C–O, by 9%", "bader_charge_of_the_bound_molecule_e": -1.49, "binding_energy_eV": {"r²SCAN+rVV10": -4.23, "rev-vdW-DF2": -3.58, "optB88-vdW": -3.28, "spread": "0.95 eV (22%)"}, "vibrations": "calculated", "desorption": {"log10_prefactor_per_second_at_250_C": 20.9, "log10_rate_constant_per_second": {"r²SCAN+rVV10": [-29.4, -19.8, -13.3], "rev-vdW-DF2": [-21.7, -13.5, -8.0], "optB88-vdW": [-18.2, -10.7, -5.6], "spread": [11.2, 9.1, 7.7]}}}, "fastest_reaction_by_r²SCAN+rVV10_at_250_C": {"equation": "Ru(chd)(CO)₃ → Ru(chd)(CO)₂* + CO*", "doubts": ["Some of these results are doubtful; see the notes after them."], "sort": "scission of its Ru–CO bond", "lengths_at_its_top_Å": {"Ru–C, parting": 2.95}, "bader_charge_of_the_gas's_atoms_at_its_end_e": -1.12, "reaction_energy_eV": {"r²SCAN+rVV10": -4.79, "rev-vdW-DF2": -4.15, "optB88-vdW": -3.99, "spread": "0.80 eV (17%)"}, "vibrations": "calculated", "log10_prefactor_per_second_at_250_C": 13.0, "notes_on_the_results": {"doubts": ["Its reaction energy is that of a lower form of the product, to which no way was calculated."]}}, "other_reactions": [{"equation": "Ru(chd)(CO)₃ → C₉H₇O₃Ru* + H*, by C–H scission", "doubts": ["Some of these results are doubtful; see the notes after them."], "r²SCAN+rVV10": {"reaction_energy_eV": -3.67}, "notes_on_the_results": {"doubts": ["Another proposed path, which might be lower, came to nothing in DFT."]}}]}, "SiOCH": {"cell": "1.45 nm², 109 atoms before the gas, 1×1 k-points and 540 eV", "whole_molecule": {"held_by": "1 hydrogen bond between its O and the face's H", "shortest_distances_Å": {"its O to the face's H": 2.04}, "bader_charge_of_the_bound_molecule_e": 0.01, "binding_energy_eV": {"r²SCAN+rVV10": -0.68, "rev-vdW-DF2": -0.6, "optB88-vdW": -0.85, "HSE06-D3(BJ)": -0.74, "ωB97M-V": -0.7, "spread": "0.25 eV (37%)"}, "vibrations": "calculated", "desorption": {"log10_prefactor_per_second_at_250_C": 18.3, "log10_rate_constant_per_second": {"r²SCAN+rVV10": [11.5, 12.8, "at once"], "rev-vdW-DF2": [12.5, "at once", "at once"], "optB88-vdW": [9.5, 11.2, 12.3], "HSE06-D3(BJ)": [10.8, 12.2, "at once"], "ωB97M-V": [11.3, 12.7, "at once"], "spread": [3.0, null, null]}}}, "fastest_reaction_by_r²SCAN+rVV10_at_250_C": {"equation": "Ru(chd)(CO)₃ → Ru(chd)(CO)₂* + CO", "sort": "loss of its CO to the gas", "lengths_at_its_top_Å": {"Ru–C, parting": 2.53, "Ru–O, forming": 2.67}, "reaction_energy_with_the_by_product_in_the_gas_eV": {"r²SCAN+rVV10": 1.0, "rev-vdW-DF2": 1.07, "optB88-vdW": 0.81, "HSE06-D3(BJ)": 0.91, "ωB97M-V": 0.68, "spread": "0.39 eV (39%)"}, "desorption_barrier_of_the_by_product_eV": {"r²SCAN+rVV10": 0.33, "rev-vdW-DF2": 0.33, "optB88-vdW": 0.4, "HSE06-D3(BJ)": 0.37, "ωB97M-V": 0.32, "spread": "0.08 eV (24%)"}, "vibrations": "calculated and estimated", "log10_prefactor_per_second_at_250_C": 12.9}, "other_reactions": [{"equation": "O–H* + Ru(chd)(CO)₃ → O–Ru(CO)₃(chd·H)*", "r²SCAN+rVV10": {"reaction_energy_eV": -0.48}, "notes_on_the_results": {"doubts": ["At 250 °C its product mostly falls back."]}}]}}, "inhibitor_on_the_clean_surfaces": {"Ru(0001)": {"cell": "1.01 nm², 64 atoms before the gas, 3×3 k-points and 540 eV", "whole_molecule": {"held_by": "1 bond between its O and the face's Ru", "shortest_distances_Å": {"its O to the face's Ru": 2.25}, "bader_charge_of_the_bound_molecule_e": 0.02, "binding_energy_eV": {"r²SCAN+rVV10": -1.01, "rev-vdW-DF2": -0.82, "optB88-vdW": -0.85, "spread": "0.19 eV (19%)"}, "vibrations": "calculated", "desorption": {"log10_prefactor_per_second_at_250_C": 16.4, "log10_rate_constant_per_second": {"r²SCAN+rVV10": [5.4, 7.5, 8.9], "rev-vdW-DF2": [7.6, 9.3, 10.5], "optB88-vdW": [7.2, 9.0, 10.2], "spread": [2.2, 1.8, 1.6]}}}, "fastest_reaction_by_r²SCAN+rVV10_at_250_C": {"equation": "EtOH → C₂H₅O* + H*, by C–H scission", "doubts": ["Some of these results are doubtful; see the notes after them."], "sort": "scission of one of its C–H bonds", "lengths_at_its_top_Å": {"C–H, parting": 1.52}, "bader_charge_of_the_gas's_atoms_at_its_end_e": -0.55, "vibrations": "calculated", "log10_prefactor_per_second_at_250_C": 12.0, "notes_on_the_results": {"doubts": ["By r²SCAN+rVV10 at 250 °C its H could return within a second, so its rate holds only if that H is carried off."]}}, "other_reactions": [{"equation": "EtOH → OEt* + H*, by O–H scission"}]}, "SiOCH": {"cell": "1.45 nm², 109 atoms before the gas, 1×1 k-points and 540 eV", "whole_molecule": {"held_by": "1 hydrogen bond between its O and the face's H and 1 hydrogen bond between its H and the face's O", "shortest_distances_Å": {"its H to the face's O": 2.17}, "bader_charge_of_the_bound_molecule_e": 0.03, "binding_energy_eV": {"r²SCAN+rVV10": -0.77, "rev-vdW-DF2": -0.73, "optB88-vdW": -0.86, "HSE06-D3(BJ)": -0.78, "ωB97M-V": -0.77, "spread": "0.13 eV (17%)"}, "vibrations": "calculated", "desorption": {"log10_prefactor_per_second_at_250_C": 16.5, "log10_rate_constant_per_second": {"r²SCAN+rVV10": [8.6, 10.2, 11.2], "rev-vdW-DF2": [9.2, 10.6, 11.5], "optB88-vdW": [7.6, 9.3, 10.4], "HSE06-D3(BJ)": [8.6, 10.1, 11.1], "ωB97M-V": [8.6, 10.2, 11.2], "spread": [1.6, 1.3, 1.1]}}}, "fastest_reaction_by_r²SCAN+rVV10_at_250_C": {"equation": "OH* + EtOH → OEt* + H₂O", "sort": "condensation of its O–H with the face's O–H group", "lengths_at_its_top_Å": {"O–H, parting": 1.13, "Si–O, parting": 1.86, "H–O, forming": 1.32, "Si–O, forming": 1.79}, "reaction_energy_with_the_by_product_in_the_gas_eV": {"r²SCAN+rVV10": -0.18, "rev-vdW-DF2": -0.18, "optB88-vdW": -0.26, "HSE06-D3(BJ)": -0.2, "ωB97M-V": -0.22, "spread": "0.08 eV (44%)"}, "desorption_barrier_of_the_by_product_eV": {"r²SCAN+rVV10": 0.34, "rev-vdW-DF2": 0.3, "optB88-vdW": 0.35, "HSE06-D3(BJ)": 0.31, "ωB97M-V": 0.31, "spread": "0.05 eV (15%)"}, "vibrations": "calculated and estimated", "log10_prefactor_per_second_at_250_C": 11.6}, "other_reactions": [{"equation": "EtOH → OEt* + H*, by O–H scission, opening one of the face's Si–O bonds", "notes_on_the_results": {"doubts": ["At 250 °C its product mostly falls back."]}}]}}, "inhibitor_layers": {"Ru(0001)": {"form": "a layer of C₂H₅O from EtOH, held by O–Ru bonds (EtOH → C₂H₅O* + ½ H₂)", "molecules_in_the_cell": 9, "molecules_per_nm2": 5.7, "height_Å": 4.6, "bonds_to_the_face": {"O–Ru": {"for_each_molecule": 2.6, "mean_Å": 2.17}}, "share_of_the_face_hidden_from_above": 0.93, "widest_opening_from_above_Å": 1.1, "widest_opening_with_one_missing_Å": 1.6, "energy_of_adding_the_first_eV": {"r²SCAN+rVV10": -1.15, "rev-vdW-DF2": -1.01, "optB88-vdW": -1.08, "spread": "0.14 eV (12%)"}, "loss_by_heat": {"equation": "C₂H₅O* → C₂H₄O + H*", "doubts": ["Some of these results are doubtful; see the notes after them."], "note": "In r²SCAN+rVV10 its top is crossed far faster than this, and the rate is set by the escape of what leaves.", "reaction_energy_with_the_by_product_adsorbed_eV": {"r²SCAN+rVV10": -0.02, "rev-vdW-DF2": -0.02, "optB88-vdW": 0.07, "spread": "0.09 eV"}, "reaction_energy_with_the_by_product_in_the_gas_eV": {"r²SCAN+rVV10": 1.34, "rev-vdW-DF2": 1.13, "optB88-vdW": 1.29, "spread": "0.21 eV (16%)"}, "vibrations": "calculated", "log10_rate_per_molecule_per_second": {"r²SCAN+rVV10": [3.2, 6.1, 8.0], "rev-vdW-DF2": [5.7, 8.0, 9.2], "optB88-vdW": [4.8, 7.2, 8.6], "spread": [2.5, 1.9, 1.2]}, "notes_on_the_results": {"doubts": ["The layer is crowded, in that its weakest molecule gains 0.6 eV less than a lone one in r²SCAN+rVV10. Any one molecule's loss can relieve that, so a fast loss may only thin the layer."]}}}, "SiOCH": {"doubts": ["Some of these results are doubtful; see the notes after them."], "height_Å": 2.4, "bonds_to_the_face": {"O–Si": {"for_each_molecule": 1.0, "mean_Å": 1.63}}, "hydrogen_bonds": {"the face's O–H to its O": {"for_each_molecule": 0.4, "mean_Å": 1.77}}, "share_of_the_face_hidden_from_above": 0.6, "widest_opening_from_above_Å": 4.0, "widest_opening_with_one_missing_Å": 4.1, "face's_protons_left_in_the_cell": {"O–H": 7}, "energy_of_adding_the_first_eV": {"r²SCAN+rVV10": -1.29, "rev-vdW-DF2": -1.25, "optB88-vdW": -1.39, "HSE06-D3(BJ)": -1.29, "ωB97M-V": -1.29, "spread": "0.14 eV (11%)"}, "notes_on_the_results": {"doubts": ["By r²SCAN+rVV10 this form wouldn't be taken up in 100 s at 100 Pa and then stay for a second, between 100 and 300 °C, so the layer may not form.", "Its first molecule's energy is -1.29 eV in r²SCAN+rVV10, where the separate calculation of its reactions on the clean face gave -0.85, at another site or in another pose or cell."]}}}, "precursor_on_a_full_layer": {"Ru(0001)": {"note": "These take the layer as given, though r²SCAN+rVV10 doesn't show it to stay at 150 or 250 or 350 °C.", "cell": "1.57 nm², with 172 atoms in the slab and its layer, 2×2 k-points and a cutoff of 540 eV", "doubts": ["Some of these results are doubtful; see the notes after them."], "whole_molecule": {"held_by": "no bond or hydrogen bond, going by distances", "shortest_distances_Å": {"its H to an inhibitor's C": 2.67}, "height_of_its_Ru_above_the_undisturbed_layer's_highest_heavy_atom_Å": 3.3, "bader_charge_of_the_bound_molecule_e": -0.01, "binding_energy_eV": {"r²SCAN+rVV10": -0.48, "rev-vdW-DF2": -0.4, "optB88-vdW": -0.61, "spread": "0.21 eV (44%)"}, "vibrations": "estimated", "desorption": {"log10_rate_constant_per_second": {"r²SCAN+rVV10": ["at once", "at once", "at once"], "rev-vdW-DF2": ["at once", "at once", "at once"], "optB88-vdW": [12.1, "at once", "at once"]}}}, "other_reactions": [{"equation": "Ru(chd)(CO)₃ → C₉H₇O₃Ru* + H*, by C–H scission", "doubts": ["Its product was made from a whole precursor that had reached the metal, by moving one H atom, and no path to that form was searched.", "Some of these results are doubtful; see the notes after them."], "r²SCAN+rVV10": {"reaction_energy_eV": -1.92}, "notes_on_the_results": {"doubts": ["Its saddle wasn't followed down to the reactants and the products.", "The search moved inhibitors by up to 3.2 Å across the face, and the energies include that. No barrier to those moves was calculated, so the layer may block more than this shows."]}}], "notes_on_the_results": {"doubts": ["The whole precursor also has a lower state between the inhibitors. In r²SCAN+rVV10 it lies at -1.70 eV from the gas, and a held structure on that way in at +0.23. The rates don't wait in it, and so may be too high where it's cool."]}}, "SiOCH": "It wasn't calculated, since this layer isn't shown to stay at any of these temperatures, by any of the methods."}, "precursor_on_a_layer_with_one_molecule_missing": {"Ru(0001)": {"note": "These take the layer as given, though r²SCAN+rVV10 doesn't show it to stay at 150 or 250 or 350 °C.", "cell": "1.57 nm², with 164 atoms in the slab and its layer, 2×2 k-points and a cutoff of 540 eV", "whole_molecule": {"held_by": "no bond or hydrogen bond, going by distances", "shortest_distances_Å": {"its H to an inhibitor's H": 2.14}, "height_of_its_Ru_above_the_undisturbed_layer's_highest_heavy_atom_Å": 2.7, "bader_charge_of_the_bound_molecule_e": -0.01, "binding_energy_eV": {"r²SCAN+rVV10": -0.68, "rev-vdW-DF2": -0.6, "optB88-vdW": -0.88, "spread": "0.28 eV (41%)"}, "vibrations": "estimated", "desorption": {"log10_prefactor_per_second_at_250_C": 18.1, "log10_rate_constant_per_second": {"r²SCAN+rVV10": [11.3, 12.6, "at once"], "rev-vdW-DF2": [12.2, "at once", "at once"], "optB88-vdW": [8.9, 10.7, 11.9], "spread": [3.3, null, null]}}}, "fastest_reaction_by_r²SCAN+rVV10_at_250_C": {"equation": "Ru(chd)(CO)₃ → C₉H₇O₃Ru* + H*, by C–H scission", "doubts": ["Some of these results are doubtful; see the notes after them."], "sort": "scission of one of its C–H bonds", "lengths_at_its_top_Å": {"C–H, parting": 1.19}, "reaction_energy_eV": {"r²SCAN+rVV10": -0.91, "rev-vdW-DF2": -0.19, "optB88-vdW": -0.33, "spread": "0.72 eV (79%)"}, "vibrations": "estimated", "log10_prefactor_per_second_at_250_C": 10.6, "notes_on_the_results": {"doubts": ["By r²SCAN+rVV10 at 250 °C its H could return within a second, so its rate holds only if that H is carried off.", "Its saddle wasn't followed down to the reactants and the products.", "The search moved inhibitors by up to 2.7 Å across the face, and the energies include that. No barrier to those moves was calculated, so the layer may block more than this shows."]}}}, "SiOCH": "It wasn't calculated, since this layer isn't shown to stay at any of these temperatures, by any of the methods."}, "comparison": {"about": "These are calculated steps on ideal slabs, and no forecast of whether or where a film grows, even where the methods agree. A rule that we built on such steps called 22 of 50 published cases of selective deposition rightly (44%), where always saying “no selectivity” gets 25. What follows comes from the same states as the rates above. The precursor's uptake is how often an empty site gains it for at least a second. Where the bound molecule stays that long, every collision is assumed to count, less any that a calculated saddle before that state turns back. Otherwise it's the collisions times the chance of its likeliest reaction that leaves its central atom there. It has a range where a product can fall back or carry that atom off, or where the whole molecule, if it ignored its neighbours, would fill most sites but leaves within a second, as the further step that uses that state up takes a second or no time. Where r²SCAN+rVV10 has a by-product leave within that second, its calculated exit is the further step, and gives no range. By our own criterion the inhibitor stays where a lone molecule takes the layer's form within 100 s at 100 Pa, and then can't return to the gas within a second. A form that loses an H to a metal, or an acidic one to a bare metallic nitride's N or a metal's adsorbed O (whose hop to the metal is assumed), stays instead unless it's over 0.2 eV uphill in free energy, with that H adsorbed or gone as H₂ at 0.1 Pa, and always where we lack the H's energy. The layer is then taken to be complete, unless heat removes one of its molecules, or takes one over the top of a scission on a metal (other than a β hydrogen's), within a second, which may only thin it, and the precursor then has no rate. Nor has it where a form that wouldn't last crosses such a top, or loses one of two fragments other than H, sooner than it returns to the gas. Otherwise, where no form stays the surface is taken to be clean, though a few molecules may still break there, and where only another form does, whose layer wasn't calculated, the precursor has no rate. A layer is full by our own cut-off on what a further molecule gains, and a missing molecule's site is as it was before the inhibitor came. Further bonds, cross-links and reactions of a molecule's leftover ligands are left out, and only a few sorts of loss were searched. A form that has given off a by-product is assumed not to return, though on a hydroxylated oxide it might, by taking a neighbouring OH's proton.", "the_inhibitor's_fate": {"Ru(0001)": {"r²SCAN+rVV10": ["thins or decomposes", "thins or decomposes", "thins or decomposes"], "rev-vdW-DF2": ["thins or decomposes", "thins or decomposes", "thins or decomposes"], "optB88-vdW": ["thins or decomposes", "thins or decomposes", "thins or decomposes"]}, "SiOCH": {"r²SCAN+rVV10": ["has no known fate (its layer's energies and a lone molecule's disagree)", "has no known fate (its layer's energies and a lone molecule's disagree)", "doesn't stay"], "rev-vdW-DF2": ["doesn't stay by the paths that were found", "has no known fate (its layer's energies and a lone molecule's disagree)", "doesn't stay"], "optB88-vdW": ["has no known fate (its layer's energies and a lone molecule's disagree)", "has no known fate (its layer's energies and a lone molecule's disagree)", "doesn't stay"], "HSE06-D3(BJ)": ["has no known fate (its layer's energies and a lone molecule's disagree)", "has no known fate (its layer's energies and a lone molecule's disagree)", "doesn't stay"], "ωB97M-V": ["has no known fate (its layer's energies and a lone molecule's disagree)", "has no known fate (its layer's energies and a lone molecule's disagree)", "doesn't stay"]}}, "log10_of_the_precursor's_uptake_on_Ru(0001)_over_that_on_SiOCH": {"without the inhibitor": {"r²SCAN+rVV10": ["14.6 to 15.6", "13.1 to 15.1", "12.0 to 13.5"], "rev-vdW-DF2": ["15.1 to 17.6", "13.5 to 15.3", "12.4 to 13.7"], "optB88-vdW": ["11.7 to 13.3", "10.7 to 12.6", "10.0 to 11.4"], "spread": [4.3, 2.8, 2.4]}}, "at_250_C": {"the inhibitor": "By r²SCAN+rVV10, on Ru(0001) the inhibitor thins or decomposes, and on SiOCH it has no known fate (its layer's energies and a lone molecule's disagree). On Ru(0001) the layer's form lasts only if the H that it loses is carried off. On Ru(0001) heat removes a better-held molecule of the layer in about 10^-6 s (C₂H₅O* → C₂H₄O + H*, +1.3 eV). What that leaves can differ from the calculated gap. On SiOCH the inhibitor would react in about 10^4.2 s, so a longer dose or a slightly lower barrier would leave some of it. ", "without the inhibitor": "By r²SCAN+rVV10, on Ru(0001) the precursor binds by 4.2 eV and stays, and is assumed to be taken up at every collision, which is an upper limit, as any barrier on its way in is left out. On SiOCH the precursor is taken up by reacting (Ru(chd)(CO)₃ → Ru(chd)(CO)₂* + CO), at under 10^-10 s⁻¹, or at about 10^-9 s⁻¹ if the product of another path (O–H* + Ru(chd)(CO)₃ → O–Ru(CO)₃(chd·H)*), which can fall back, is used up at once. Its calculated uptake is at least tenfold faster on Ru(0001) by all 3 methods."}}}